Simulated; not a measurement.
{"material": "amorphous Mg₀.₉Hf₀.₁O₀.₈N₀.₂ on 4H-SiC", "family": "amorphous insulators on GaN and silicon carbide", "design": {"channel": "4H-SiC", "host": "Mg", "guest": "Hf", "share": 0.1, "nitrogen": 0.2}, "what": "one cell of amorphous Mg₀.₉Hf₀.₁O₀.₈N₀.₂", "formula": "Hf6Mg54N12O48", "method": "Quenched from the melt with the learned potential PET-MAD, which also gave the vibrations, and relaxed with its cell in r²SCAN (our DFT code). The gap with vibrations is from one snapshot, so its difference from the gap at rest is noisy. A gap is at Γ. It passes over one filled level for every 20 anions, and up to as many empty ones that are spread over fewer than ten atoms. The optical permittivity is from r²SCAN in VASP.", "check_against_measurements": {"summary": "Barriers for holes were compared with 18 photoemission values from three groups, mostly of simple oxides on GaN. A change of insulator within one group's values was 0.63 eV off, against 1.03 eV for predicting no change, but among the metal oxides alone it was hardly better than predicting no change. Barriers for electrons failed the same check (1.6 eV off, no better than no change), and oxynitrides, the interface's own dipole and the other properties are unchecked.", "properties": {"barrier for holes": {"bar": "missed, with an error in a change of 0.63 eV, where 0.5 was allowed and predicting no change gives 1.03", "least_change_taken_as_resolved": "0.65 eV"}}, "failed": {"barrier for electrons": "an error in a change of 1.63 eV, against a bar of 0.50 and 1.60 for predicting no change"}}, "known_limit": "Against 12 measured cases on GaN and SiC, ten of this method's conduction edges were within about 0.8 eV, as often high as low. MgO's was about 3 eV too low, and that of an oxide of Al and Ti 1.5 eV too high. So a change in the barrier for electrons between insulators was no better than predicting none.", "caveats": ["By our own rule, a cell is partly crystallised if its cations' strongest Bragg peak is over half a perfect crystal's. Glassy ones have 0.15 to 0.4 of it, and some lie between.", "The hybrid's gaps of these glasses can miss those of real films by about 2 eV either way. Silica's is 9.9 eV against a measured 8.9 (Afanas'ev and Stesmans, 2000), and MgO's barriers on GaN are 2.3 eV for holes and 0.1 for electrons, against a measured 1.2 and 2.8 (Supardan and colleagues, 2019)."], "quench_ps": 13.8, "partly_crystallised": false, "density_g_cm3": 3.695, "optical_permittivity_zz": 3.388, "gap_ev": {"r2scan": 2.618, "hse06": 3.362, "dielectric_dependent_pbe0": 4.443, "dielectric_dependent_pbe0_with_vibrations": 4.281}, "cations": {"Hf": {"anions_around": 5.167, "median_bond_angstrom": 2.097}, "Mg": {"anions_around": 4.222, "median_bond_angstrom": 2.019}}, "largest_force_left_ev_angstrom": 0.025, "structure_from_learned_potential": {"lattice_angstrom": [[11.438, 0.0, 0.0], [0.0, 11.438, 0.0], [0.0, 0.0, 11.438]], "sites_fractional": [["N", 0.398, 0.3791, 0.5105], ["O", 0.541, 0.3584, 0.2518], ["N", 0.374, 0.9723, 0.2301], ["O", 0.5681, 0.707, 0.8893], ["O", 0.5403, 0.5306, 0.0792], ["O", 0.0057, 0.3115, 0.2399], ["O", 0.2299, 0.9926, 0.6874], ["Mg", 0.8528, 0.0604, 0.3849], ["Mg", 0.5899, 0.8794, 0.6368], ["Mg", 0.0857, 0.3515, 0.7787], ["O", 0.9308, 0.036, 0.6971], ["N", 0.2963, 0.0747, 0.9389], ["O", 0.7807, 0.5263, 0.2327], ["O", 0.0619, 0.631, 0.8972], ["Mg", 0.4551, 0.6518, 0.7548], ["N", 0.2993, 0.7408, 0.8167], ["Mg", 0.0159, 0.5083, 0.5331], ["Mg", 0.7083, 0.1567, 0.2112], ["Mg", 0.1188, 0.4448, 0.2781], ["Mg", 0.6543, 0.0363, 0.9664], ["O", 0.0643, 0.7834, 0.6048], ["Mg", 0.5602, 0.7106, 0.0664], ["Mg", 0.9524, 0.1662, 0.1536], ["Mg", 0.5907, 0.053, 0.4589], ["Mg", 0.1002, 0.4902, 0.0038], ["Mg", 0.0067, 0.7762, 0.976], ["Mg", 0.5301, 0.8778, 0.2341], ["Mg", 0.3726, 0.0523, 0.7692], ["O", 0.7868, 0.283, 0.1141], ["Mg", 0.3798, 0.9454, 0.4299], ["Mg", 0.0504, 0.2672, 0.3998], ["Mg", 0.9037, 0.5624, 0.8732], ["Mg", 0.239, 0.1165, 0.5525], ["O", 0.7703, 0.6833, 0.4732], ["Mg", 0.7302, 0.787, 0.8713], ["Mg", 0.1328, 0.1469, 0.0006], ["Hf", 0.234, 0.0869, 0.2794], ["O", 0.4307, 0.3286, 0.9833], ["O", 0.9404, 0.4232, 0.9702], ["N", 0.328, 0.7868, 0.5039], ["Mg", 0.7996, 0.9005, 0.1296], ["O", 0.0359, 0.9076, 0.8678], ["Hf", 0.4194, 0.0703, 0.0797], ["N", 0.6776, 0.3724, 0.9196], ["O", 0.2889, 0.4369, 0.2431], ["Hf", 0.8351, 0.2827, 0.9271], ["Mg", 0.793, 0.4074, 0.6736], ["O", 0.7938, 0.654, 0.9652], ["N", 0.5816, 0.1494, 0.0871], ["Mg", 0.9808, 0.1864, 0.64], ["Mg", 0.9003, 0.4205, 0.1537], ["O", 0.9357, 0.7871, 0.141], ["Mg", 0.3787, 0.5735, 0.1782], ["Hf", 0.4755, 0.7118, 0.4569], ["N", 0.5441, 0.648, 0.605], ["O", 0.6692, 0.0299, 0.6062], ["O", 0.478, 0.608, 0.315], ["Mg", 0.6067, 0.5225, 0.2457], ["Mg", 0.2901, 0.3512, 0.0871], ["O", 0.9237, 0.1859, 0.4788], ["Mg", 0.8009, 0.669, 0.1343], ["Mg", 0.0338, 0.6818, 0.2497], ["Mg", 0.5214, 0.4699, 0.6047], ["O", 0.854, 0.4314, 0.5125], ["O", 0.4867, 0.4879, 0.79], ["N", 0.6442, 0.3118, 0.6308], ["Mg", 0.8331, 0.551, 0.3932], ["Mg", 0.3183, 0.8436, 0.6691], ["Hf", 0.3827, 0.3273, 0.3427], ["Mg", 0.553, 0.3287, 0.8019], ["O", 0.4649, 0.9143, 0.7419], ["O", 0.7488, 0.1341, 0.8598], ["O", 0.1651, 0.8223, 0.0482], ["Mg", 0.4255, 0.4976, 0.9474], ["Mg", 0.2009, 0.9204, 0.908], ["O", 0.3358, 0.2084, 0.1824], ["O", 0.4259, 0.1026, 0.4975], ["Mg", 0.0593, 0.9056, 0.1734], ["O", 0.8411, 0.0451, 0.2122], ["Mg", 0.7032, 0.1587, 0.7024], ["O", 0.1761, 0.3165, 0.9398], ["O", 0.2759, 0.5232, 0.0263], ["Mg", 0.1671, 0.8249, 0.4558], ["Mg", 0.0665, 0.9298, 0.6997], ["O", 0.229, 0.2248, 0.3925], ["O", 0.7408, 0.817, 0.7023], ["Mg", 0.9283, 0.7577, 0.4966], ["O", 0.1476, 0.2442, 0.6472], ["Mg", 0.3213, 0.2457, 0.8754], ["O", 0.5165, 0.9335, 0.0112], ["N", 0.6753, 0.7851, 0.1917], ["Mg", 0.2507, 0.6872, 0.9793], ["O", 0.9607, 0.1568, 0.9753], ["Mg", 0.4482, 0.8352, 0.8926], ["Mg", 0.7174, 0.6623, 0.6315], ["O", 0.1442, 0.8036, 0.2865], ["N", 0.5563, 0.8751, 0.4221], ["O", 0.1161, 0.4171, 0.4419], ["O", 0.2035, 0.9964, 0.4314], ["O", 0.8535, 0.9054, 0.4513], ["O", 0.9131, 0.3049, 0.755], ["Mg", 0.6643, 0.5495, 0.8847], ["Mg", 0.767, 0.2808, 0.4767], ["Mg", 0.1424, 0.6584, 0.7405], ["Mg", 0.9001, 0.0227, 0.8743], ["O", 0.1171, 0.4956, 0.6787], ["Hf", 0.5913, 0.3267, 0.0709], ["O", 0.0431, 0.5395, 0.1601], ["N", 0.1045, 0.0725, 0.1667], ["Mg", 0.4775, 0.2382, 0.5877], ["O", 0.9889, 0.6273, 0.405], ["O", 0.7838, 0.9222, 0.9609], ["Mg", 0.7198, 0.8119, 0.373], ["Mg", 0.2787, 0.8282, 0.1804], ["Mg", 0.2246, 0.3869, 0.5672], ["O", 0.7842, 0.557, 0.7491], ["O", 0.3882, 0.7278, 0.0981], ["Mg", 0.8154, 0.945, 0.6159], ["O", 0.7003, 0.1548, 0.3793], ["O", 0.4327, 0.2111, 0.7524]]}, "structure_after_r2scan": {"lattice_angstrom": [[11.339, -0.167, 0.054], [-0.167, 11.725, -0.038], [0.054, -0.038, 11.222]], "sites_fractional": [["N", 0.3955, 0.3764, 0.5121], ["O", 0.5392, 0.3608, 0.2522], ["N", 0.3713, 0.9746, 0.2357], ["O", 0.5709, 0.7076, 0.8902], ["O", 0.5402, 0.5324, 0.0772], ["O", 0.0074, 0.3156, 0.2345], ["O", 0.2336, 0.9861, 0.6994], ["Mg", 0.8496, 0.0586, 0.3837], ["Mg", 0.5942, 0.8807, 0.6324], ["Mg", 0.0793, 0.3502, 0.7887], ["O", 0.9389, 0.0345, 0.6965], ["N", 0.2965, 0.077, 0.9418], ["O", 0.779, 0.527, 0.2278], ["O", 0.068, 0.6344, 0.8999], ["Mg", 0.4561, 0.6505, 0.757], ["N", 0.3055, 0.7386, 0.8157], ["Mg", 0.0163, 0.5065, 0.5346], ["Mg", 0.7065, 0.1572, 0.2078], ["Mg", 0.1146, 0.4513, 0.2804], ["Mg", 0.652, 0.0353, 0.9643], ["O", 0.0611, 0.7827, 0.6083], ["Mg", 0.5583, 0.7049, 0.0693], ["Mg", 0.9504, 0.1683, 0.1532], ["Mg", 0.5897, 0.0521, 0.46], ["Mg", 0.1022, 0.4948, 0.0031], ["Mg", 0.0074, 0.7742, 0.9755], ["Mg", 0.5296, 0.8817, 0.2229], ["Mg", 0.3818, 0.0518, 0.7718], ["O", 0.7885, 0.2834, 0.1135], ["Mg", 0.3788, 0.9445, 0.4307], ["Mg", 0.0515, 0.2671, 0.3952], ["Mg", 0.9089, 0.5626, 0.8673], ["Mg", 0.2412, 0.1143, 0.5621], ["O", 0.7683, 0.6822, 0.4658], ["Mg", 0.7339, 0.787, 0.8695], ["Mg", 0.1329, 0.1446, 0.0035], ["Hf", 0.2315, 0.0856, 0.2871], ["O", 0.4292, 0.3299, 0.983], ["O", 0.9477, 0.4221, 0.9574], ["N", 0.326, 0.7871, 0.5039], ["Mg", 0.7991, 0.8994, 0.1274], ["O", 0.0329, 0.9085, 0.8736], ["Hf", 0.4161, 0.0729, 0.0829], ["N", 0.6814, 0.3749, 0.9177], ["O", 0.2848, 0.4354, 0.2427], ["Hf", 0.8344, 0.2805, 0.9246], ["Mg", 0.7922, 0.4073, 0.6711], ["O", 0.8035, 0.6579, 0.96], ["N", 0.5797, 0.1536, 0.0811], ["Mg", 0.9824, 0.1844, 0.6402], ["Mg", 0.8997, 0.4215, 0.1502], ["O", 0.935, 0.7883, 0.1424], ["Mg", 0.3732, 0.5735, 0.1783], ["Hf", 0.4729, 0.7148, 0.4537], ["N", 0.5401, 0.6489, 0.6014], ["O", 0.6774, 0.0295, 0.6042], ["O", 0.473, 0.6025, 0.3179], ["Mg", 0.6033, 0.522, 0.2468], ["Mg", 0.2848, 0.348, 0.0871], ["O", 0.9229, 0.1858, 0.4768], ["Mg", 0.7995, 0.6705, 0.1333], ["Mg", 0.0335, 0.6838, 0.2493], ["Mg", 0.518, 0.473, 0.6013], ["O", 0.8534, 0.4308, 0.5062], ["O", 0.4902, 0.4885, 0.7879], ["N", 0.6446, 0.3101, 0.627], ["Mg", 0.8332, 0.5509, 0.391], ["Mg", 0.3238, 0.8437, 0.6725], ["Hf", 0.3777, 0.3298, 0.3414], ["Mg", 0.5547, 0.3317, 0.7979], ["O", 0.4728, 0.9175, 0.7454], ["O", 0.7481, 0.1343, 0.8579], ["O", 0.1688, 0.8247, 0.0475], ["Mg", 0.4249, 0.4931, 0.947], ["Mg", 0.2023, 0.9239, 0.9056], ["O", 0.3354, 0.2077, 0.187], ["O", 0.4256, 0.0977, 0.5057], ["Mg", 0.0606, 0.906, 0.1744], ["O", 0.834, 0.0461, 0.2075], ["Mg", 0.7004, 0.1607, 0.6991], ["O", 0.1773, 0.3126, 0.9442], ["O", 0.2762, 0.5258, 0.0247], ["Mg", 0.1644, 0.8262, 0.4602], ["Mg", 0.0668, 0.9268, 0.7022], ["O", 0.2268, 0.2222, 0.4001], ["O", 0.7438, 0.8161, 0.697], ["Mg", 0.9261, 0.7559, 0.4965], ["O", 0.1509, 0.2417, 0.6588], ["Mg", 0.319, 0.2431, 0.8725], ["O", 0.5123, 0.9353, 0.0204], ["N", 0.6734, 0.783, 0.189], ["Mg", 0.2501, 0.6888, 0.9792], ["O", 0.9618, 0.1593, 0.9727], ["Mg", 0.4536, 0.8341, 0.8949], ["Mg", 0.715, 0.663, 0.6285], ["O", 0.1416, 0.8066, 0.2888], ["N", 0.5571, 0.877, 0.4222], ["O", 0.1158, 0.4139, 0.4449], ["O", 0.2002, 0.9954, 0.4407], ["O", 0.8575, 0.9035, 0.4468], ["O", 0.9082, 0.3013, 0.7484], ["Mg", 0.6666, 0.5496, 0.8846], ["Mg", 0.7679, 0.2804, 0.4734], ["Mg", 0.1482, 0.6568, 0.7394], ["Mg", 0.9006, 0.0241, 0.8747], ["O", 0.1141, 0.4933, 0.6854], ["Hf", 0.5906, 0.3265, 0.0704], ["O", 0.0418, 0.5431, 0.1601], ["N", 0.1002, 0.0729, 0.1736], ["Mg", 0.4779, 0.24, 0.5842], ["O", 0.992, 0.6256, 0.4076], ["O", 0.7789, 0.9246, 0.958], ["Mg", 0.7186, 0.8113, 0.3702], ["Mg", 0.2792, 0.8293, 0.1834], ["Mg", 0.2219, 0.3814, 0.5724], ["O", 0.7856, 0.5574, 0.7421], ["O", 0.3881, 0.728, 0.1061], ["Mg", 0.8207, 0.946, 0.6146], ["O", 0.6981, 0.1547, 0.378], ["O", 0.4355, 0.21, 0.7519]]}, "run_times": ["r²SCAN and HSE06 on the channel's crystal in our DFT code (8 atoms): 8 s on 16 vCPUs (Intel Xeon).", "melt, quench and vibrations of the glass with PET-MAD, 6 runs (120 atoms): 2,553 to 2,825 s each on 4 vCPUs (AMD EPYC).", "r²SCAN relaxation of the glass in our DFT code, 6 runs (120 atoms): 159 to 443 s each on 16 vCPUs (AMD EPYC, Intel Xeon).", "levels of the glass in our DFT code, once with HSE06 and twice with dielectric-dependent PBE0, 6 runs (120 atoms): 344 to 955 s each on 16 vCPUs (AMD EPYC, Intel Xeon).", "melt and quench of the insulator on the channel with PET-MAD, 10 runs (299 atoms): 1,474 to 18,389 s each on 16 vCPUs (AMD EPYC).", "r²SCAN relaxation of the stack in our DFT code, 10 runs (395 atoms): 180 to 540 s each on 16 vCPUs (AMD EPYC, Intel Xeon)."]}